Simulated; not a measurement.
{"property": "hyperfine couplings of a paramagnetic defect, as ESR and ENDOR would see them", "host": "crystalline InGaZnO₄, with Ga and Zn ordered in rows", "formula": "InGaZnO4", "defect": "Co on a site of Ga", "symbol": "Co_Ga", "charge": 1, "spin_S": "3/2", "method": "Every coupling is calculated by DFT, and not measured, in the plane-wave PAW program VASP 6.6.1 (a patched build), with the tensors as in Szász, Hornos, Marsman and Gali (Phys. Rev. B 88, 075202). Each is under its method's name: the screened hybrid HSE06; DD-PBE0, an unscreened hybrid with a share of 1/ε∞ = 0.247 of exact exchange (with ε∞ from r²SCAN in our DFT code); the meta-GGA r²SCAN; or the GGA PBEsol. With less exact exchange a trapped carrier tends to spread further. The cell has 168 sites, on r²SCAN's lattice from our DFT code, with the Γ point alone, a cutoff of 405 eV and the PAW files Co_pv, Ga_d_GW, In_d, O and Zn_GW. The starting structure and the spin came from an earlier search over sites, shapes and spins, in r²SCAN and HSE06 in our DFT code. HSE06 relaxed it at that spin, aiming at forces under 0.05 eV/Å. Each method was then made self-consistent at that one structure and spin, from HSE06's orbitals. The contact term includes VASP's perturbative term for the core's polarisation at Co and O, which VASP finds with a GGA's potential in every method. It leaves out the frozen core's polarisation at Ga, In and Zn. No zero-field splitting is given, since this method can't give one for spins on heavier atoms or on separate anions. The calculation is scalar-relativistic, with no spin–orbit coupling, and so has no g shift and no orbital term. It has no vibrations either. Nuclear spins, moments and abundances are from EasySpin's table, after Stone (IAEA INDC(NDS)-0658 and 0650). For Zn the quadrupole moment is from Stone's later table (INDC(NDS)-0833).", "lab_check": "For transition-metal guests' own nuclei, the method missed its check against 28 measured couplings: HSE06's median error in a coupling's size was 39%, with 8 within 30%. DD-PBE0's was 39%, r²SCAN's 51% and PBEsol's 48%. Even the 16 d³ and d⁵ ions of V to Fe, which have little orbital moment, were all too small in size in HSE06, by 30 to 57%. The 5 d⁷ and d⁸ ions of Co, Ni and Cu, whose orbital term is left out, were all too large, by 15 to 216%. For nuclei other than transition-metal guests' own, the method passed its check against 73 measured couplings of 45 centres: HSE06's median error in a coupling's size was 7%, with 65 within 30%. DD-PBE0's was 7%, r²SCAN's 10% and PBEsol's 19%. HSE06's median error in 16 measured quadrupole couplings' sizes was 8%, and 58 of 71 centres had the point group of their source's model. Signs weren't checked, and many of the measured values were read from abstracts or from others' tables. Another 8 measured centres have no finished calculation.", "known_error": "In tests in HSE06 on a few centres, the largest coupling of the atom with the most spin changed by up to 7% in a cell twice as large (5 centres, in SiC, AlN, Si₃N₄ and HfO₂), by up to 3% with a higher cutoff and finer grids (9 centres), and by under 1% when relaxed further (10). In the first two of those tests, weaker couplings changed by up to 11% and 6%. All of those were at the Γ point. For five more centres in smaller cells of InGaZnO₄, In₂O₃ and ZnO, three of them at a mean-value point, the higher cutoff and finer grids changed none by over 4%. In narrower gaps the spin reaches further, and the errors are larger: for Se⁺ in Si, in PBEsol, 512 sites on a mesh changed the nearest Si's coupling by about 20%, and a weaker one by over a factor of two. Each PAW file was tested on a few small radicals or free ions, against all-electron X2C in PySCF in the same functional, with the coupling's operator by our own code. Each isotope below has VASP's error in a for the worst test with s-like spin, and for the worst with pure p or d spin, whose a comes from polarisation alone, where there was such a test. Those errors are percentages of the all-electron HSE06 value, and a positive one lies on the side away from zero. With p or d spin, much of r²SCAN's and PBEsol's difference from HSE06 in a is this error in the core's treatment, so b and the atoms' spins compare the functionals more fairly. The field gradients weren't tested in that way. Quadrupole couplings of B, Zn, Ga, Ge and In may be somewhat off. Searching 47 defects again, with three times the random moves, found a state that was over 0.1 eV lower at 5 of their 154 stable charges (3%), all in oxides.", "definitions": "Couplings are for H = S·A·I, with the state's whole spin S, and include the sign of the isotope's magnetic moment. The isotropic part a is the contact term. The axial part b is half of the dipolar principal value of largest size, so an axial tensor has a + 2b along its axis and a − b across it. At g = 2, 28.0 MHz splits a line by 1 mT. Vzz is the electric field gradient's principal value of largest size, and η is |Vxx − Vyy|/|Vzz|. In the methods other than HSE06, b and Vzz are from the principal values whose axes lie nearest to HSE06's. An atom's spin is the net spin, in electrons, of all the space that is nearer to it than to any other atom, so a vacancy's is shared among its neighbours. The parts by angular momentum are those within its PAW sphere, which misses much of a diffuse orbital and can take in some of a neighbour's. Places are in Å from the defect's middle. They and the axes are in the Cartesian frame of the primitive cell below. A small v is a vacancy.", "notes": ["Another state, with S = 5/2, was relaxed too, and in HSE06 lies 0.04 eV above this one, which is too close to tell which is the ground state.", "Spin lies in the d shell of Co. Except in high-spin d⁵ and octahedral d³, the missing orbital term can change its couplings by up to a factor of three, or even their sign."], "structure_in_HSE06": {"in_words": "One Co lies on a 5-fold site of Ga, with 5 O at 1.84 to 1.96 Å.", "atoms_as_element_x_y_z_spin": ["Co 0.00 0.00 0.00 2.53", "O 0.04 0.02 1.84 -0.06", "O -1.55 0.99 -0.12 0.20", "O 0.07 -1.84 -0.11 0.20", "O 1.59 0.93 -0.23 0.13", "O 0.03 0.02 -1.96 -0.07"]}, "spin_on_all_atoms_by_element": {"HSE06": {"Co": 2.53, "Ga": 0.01, "In": 0.0, "O": 0.43, "Zn": 0.03}, "DD-PBE0": {"Co": 2.52, "Ga": 0.01, "In": 0.0, "O": 0.44, "Zn": 0.03}, "r²SCAN": {"Co": 2.28, "Ga": 0.01, "In": 0.0, "O": 0.66, "Zn": 0.05}, "PBEsol": {"Co": 2.04, "Ga": 0.01, "In": 0.0, "O": 0.86, "Zn": 0.08}}, "isotopes": {"⁵⁹Co": {"I": "7/2", "γ/2π_MHz/T": 10.077, "Q_barn": 0.42, "natural_abundance_percent": 100.0, "tests_on_radicals": {"with pure d spin": {"all_electron_a_in_HSE06_MHz": -307, "VASP's_error_percent": {"HSE06": 6, "r²SCAN": 34, "PBEsol": 7}}}}, "¹⁷O": {"I": "5/2", "γ/2π_MHz/T": -5.774, "Q_barn": -0.0256, "natural_abundance_percent": 0.038, "tests_on_radicals": {"with s-like spin": {"all_electron_a_in_HSE06_MHz": -275, "VASP's_error_percent": {"HSE06": 3, "r²SCAN": 15, "PBEsol": 6}}, "with pure p spin": {"all_electron_a_in_HSE06_MHz": -58.8, "VASP's_error_percent": {"HSE06": 5, "r²SCAN": 69, "PBEsol": 19}}, "VASP's_error_in_b_in_HSE06_percent": 2}}, "⁶⁹Ga": {"I": "3/2", "γ/2π_MHz/T": 10.248, "Q_barn": 0.171, "natural_abundance_percent": 60.108, "tests_on_radicals": {"with s-like spin": {"all_electron_a_in_HSE06_MHz": 1783, "VASP's_error_percent": {"HSE06": -1, "r²SCAN": -3, "PBEsol": 0}}, "with pure p spin": {"all_electron_a_in_HSE06_MHz": -310, "VASP's_error_percent": {"HSE06": 22, "r²SCAN": 31, "PBEsol": 5}}, "VASP's_error_in_b_in_HSE06_percent": -2}}, "¹¹⁵In": {"I": "9/2", "γ/2π_MHz/T": 9.386, "Q_barn": 0.77, "natural_abundance_percent": 95.71, "tests_on_radicals": {"with s-like spin": {"all_electron_a_in_HSE06_MHz": 3007, "VASP's_error_percent": {"HSE06": -3, "r²SCAN": 0, "PBEsol": 1}}, "with pure p spin": {"all_electron_a_in_HSE06_MHz": -489, "VASP's_error_percent": {"HSE06": -3, "r²SCAN": 2, "PBEsol": -2}}, "VASP's_error_in_b_in_HSE06_percent": 0}}, "⁶⁷Zn": {"I": "5/2", "γ/2π_MHz/T": 2.669, "Q_barn": 0.122, "natural_abundance_percent": 4.1, "tests_on_radicals": {"with s-like spin": {"all_electron_a_in_HSE06_MHz": 577, "VASP's_error_percent": {"HSE06": -2, "r²SCAN": -1, "PBEsol": 0}}, "VASP's_error_in_b_in_HSE06_percent": 3}}}, "about_the_shells": "No symmetry was imposed on the runs. The approximate point group has those of the crystal's operations that keep the nearby atoms within 0.07 Å (0.2 Å in a flexible network, if its bonds match), and the main spins and their couplings within 15%, in HSE06 or on a mesh if one was run. Spins and tensors are averaged over it, since the supercell and its k-point often have less symmetry than the defect. Where they split like nuclei by more than that, the group found is too low. A shell is the nuclei of one element that lie about as far from the defect's middle and whose principal values match within about 5% of the largest, by symmetry or by chance. Its values are their mean, and its place, neighbours and axis are those of one of them. Only the defect's own atoms, those with the most spin and the most strongly coupled are given, and none that lies nearly as close to the defect's image in the next cell. The values are for one frozen structure, whose spin can be gathered on fewer atoms than ESR finds. A real centre that hops or tunnels between like distortions shows their average, and one on another of the host's sites may differ.", "approximate_point_group": "Cs", "shells": [{"nucleus": "⁵⁹Co", "count": 1, "role": "the defect's own and the one with the most spin in HSE06", "place_Å": "0.00 0.00 0.00", "neighbours": "5 O at 1.84 to 1.96 Å", "spin_on_each_atom": {"HSE06": 2.531, "DD-PBE0": 2.522, "r²SCAN": 2.281, "PBEsol": 2.045}, "spin_in_its_sphere_in_HSE06": {"s": 0.004, "p": 0.057, "d": 2.436}, "isotropic_a_MHz": {"HSE06": -140, "DD-PBE0": -141, "r²SCAN": -118, "PBEsol": -107}, "core's_part_of_a_in_HSE06_MHz": -213, "axial_b_MHz": {"HSE06": 77.3, "DD-PBE0": 77.5, "r²SCAN": 68.9, "PBEsol": 69.5}, "principal_values_in_HSE06_MHz": [-274, -159, 14.9], "axis_of_b_in_HSE06": "-0.50 0.87 0.00", "quadrupole_coupling_eQVzz/h_MHz": {"HSE06": 134, "DD-PBE0": 133, "r²SCAN": 99.4, "PBEsol": 85.6}, "η_in_HSE06": 0.97}, {"nucleus": "¹⁷O", "count": 2, "place_Å": "0.07 -1.84 -0.11", "from_the_nearest_atom_with_the_most_spin_Å": 1.84, "neighbours": "1 Co at 1.84 Å, 1 Ga at 1.93 Å and 1 Zn at 2.04 Å", "spin_on_each_atom": {"HSE06": 0.199, "DD-PBE0": 0.2, "r²SCAN": 0.226, "PBEsol": 0.243}, "spin_in_its_sphere_in_HSE06": {"s": 0.008, "p": 0.164}, "isotropic_a_MHz": {"HSE06": -18.9, "DD-PBE0": -18.9, "r²SCAN": -22.3, "PBEsol": -15.1}, "core's_part_of_a_in_HSE06_MHz": 9.19, "axial_b_MHz": {"HSE06": -3.43, "DD-PBE0": -3.45, "r²SCAN": -2.93, "PBEsol": -2.62}, "principal_values_in_HSE06_MHz": [-25.8, -17.2, -13.8], "axis_of_b_in_HSE06": "0.25 0.96 -0.14", "quadrupole_coupling_eQVzz/h_MHz": {"HSE06": 5.43, "DD-PBE0": 5.42, "r²SCAN": 4.87, "PBEsol": 4.43}, "η_in_HSE06": 0.63}, {"nucleus": "¹⁷O", "count": 1, "place_Å": "1.59 0.93 -0.23", "from_the_nearest_atom_with_the_most_spin_Å": 1.86, "neighbours": "1 Co at 1.86 Å, 2 Zn at 2.01 Å and 1 Ga at 2.16 Å", "spin_on_each_atom": {"HSE06": 0.131, "DD-PBE0": 0.132, "r²SCAN": 0.164, "PBEsol": 0.188}, "spin_in_its_sphere_in_HSE06": {"s": 0.006, "p": 0.109}, "isotropic_a_MHz": {"HSE06": -16.2, "DD-PBE0": -16.0, "r²SCAN": -19.6, "PBEsol": -13.5}, "core's_part_of_a_in_HSE06_MHz": 6.18, "axial_b_MHz": {"HSE06": 4.32, "DD-PBE0": 4.36, "r²SCAN": 5.08, "PBEsol": 5.4}, "principal_values_in_HSE06_MHz": [-21.1, -19.9, -7.53], "axis_of_b_in_HSE06": "0.07 0.04 1.00", "quadrupole_coupling_eQVzz/h_MHz": {"HSE06": -4.59, "DD-PBE0": -4.6, "r²SCAN": -3.89, "PBEsol": -3.82}, "η_in_HSE06": 0.97}, {"nucleus": "¹⁷O", "count": 1, "place_Å": "0.04 0.02 1.84", "from_the_nearest_atom_with_the_most_spin_Å": 1.84, "neighbours": "1 Co at 1.84 Å and 3 In at 2.31 to 2.32 Å", "spin_on_each_atom": {"HSE06": -0.056, "DD-PBE0": -0.054, "r²SCAN": 0.001, "PBEsol": 0.04}, "spin_in_its_sphere_in_HSE06": {"s": 0.001, "p": -0.051}, "isotropic_a_MHz": {"HSE06": -6.03, "DD-PBE0": -5.9, "r²SCAN": -5.04, "PBEsol": -3.43}, "core's_part_of_a_in_HSE06_MHz": -2.65, "axial_b_MHz": {"HSE06": 7.3, "DD-PBE0": 7.22, "r²SCAN": 5.26, "PBEsol": 3.85}, "principal_values_in_HSE06_MHz": [-17.4, -9.29, 8.57], "axis_of_b_in_HSE06": "-0.05 -0.03 1.00", "quadrupole_coupling_eQVzz/h_MHz": {"HSE06": -7.1, "DD-PBE0": -7.06, "r²SCAN": -5.75, "PBEsol": -5.11}, "η_in_HSE06": 0.15}, {"nucleus": "⁶⁹Ga", "count": 2, "place_Å": "-1.62 2.90 0.06", "from_the_nearest_atom_with_the_most_spin_Å": 3.32, "neighbours": "5 O at 1.86 to 2.14 Å", "spin_on_each_atom": {"HSE06": 0.005, "DD-PBE0": 0.005, "r²SCAN": 0.005, "PBEsol": 0.007}, "spin_in_its_sphere_in_HSE06": {"s": 0.001, "p": 0.003, "d": 0.003}, "isotropic_a_MHz": {"HSE06": 5.44, "DD-PBE0": 5.42, "r²SCAN": 5.73, "PBEsol": 8.88}, "axial_b_MHz": {"HSE06": 1.22, "DD-PBE0": 1.22, "r²SCAN": 1.29, "PBEsol": 1.45}, "principal_values_in_HSE06_MHz": [7.88, 4.61, 3.83], "axis_of_b_in_HSE06": "0.00 0.99 0.11", "quadrupole_coupling_eQVzz/h_MHz": {"HSE06": -10.3, "DD-PBE0": -10.3, "r²SCAN": -9.61, "PBEsol": -9.18}, "η_in_HSE06": 0.95}, {"nucleus": "¹¹⁵In", "count": 1, "place_Å": "1.71 0.99 3.10", "from_the_nearest_atom_with_the_most_spin_Å": 3.68, "neighbours": "6 O at 2.15 to 2.31 Å", "spin_on_each_atom": {"HSE06": 0.001, "DD-PBE0": 0.001, "r²SCAN": 0.0, "PBEsol": 0.0}, "spin_in_its_sphere_in_HSE06": {"s": 0.001, "p": 0.001}, "isotropic_a_MHz": {"HSE06": 6.03, "DD-PBE0": 5.71, "r²SCAN": 0.66, "PBEsol": -2.2}, "axial_b_MHz": {"HSE06": 0.24, "DD-PBE0": 0.24, "r²SCAN": 0.23, "PBEsol": 0.25}, "principal_values_in_HSE06_MHz": [6.51, 5.94, 5.63], "axis_of_b_in_HSE06": "0.68 0.39 0.62", "quadrupole_coupling_eQVzz/h_MHz": {"HSE06": 228, "DD-PBE0": 228, "r²SCAN": 213, "PBEsol": 213}, "η_in_HSE06": 0.53}, {"nucleus": "¹⁷O", "count": 1, "place_Å": "0.03 0.02 -1.96", "from_the_nearest_atom_with_the_most_spin_Å": 1.96, "neighbours": "1 Ga at 1.93 Å, 1 Co at 1.96 Å and 2 Zn at 2.03 Å", "spin_on_each_atom": {"HSE06": -0.074, "DD-PBE0": -0.073, "r²SCAN": -0.058, "PBEsol": -0.037}, "spin_in_its_sphere_in_HSE06": {"p": -0.065}, "isotropic_a_MHz": {"HSE06": -1.79, "DD-PBE0": -1.69, "r²SCAN": 0.28, "PBEsol": -0.33}, "core's_part_of_a_in_HSE06_MHz": -3.55, "axial_b_MHz": {"HSE06": 3.72, "DD-PBE0": 3.65, "r²SCAN": 2.75, "PBEsol": 1.53}, "principal_values_in_HSE06_MHz": [-6.07, 5.64, -4.95], "axis_of_b_in_HSE06": "0.12 0.07 0.99", "quadrupole_coupling_eQVzz/h_MHz": {"HSE06": -3.67, "DD-PBE0": -3.65, "r²SCAN": -3.09, "PBEsol": -2.7}, "η_in_HSE06": 0.61}, {"nucleus": "⁶⁷Zn", "count": 2, "place_Å": "1.69 2.90 0.14", "from_the_nearest_atom_with_the_most_spin_Å": 3.36, "neighbours": "4 O at 1.97 to 2.01 Å", "spin_on_each_atom": {"HSE06": 0.007, "DD-PBE0": 0.007, "r²SCAN": 0.011, "PBEsol": 0.015}, "spin_in_its_sphere_in_HSE06": {"s": 0.001, "p": 0.003, "d": 0.004}, "isotropic_a_MHz": {"HSE06": 1.16, "DD-PBE0": 1.17, "r²SCAN": 1.19, "PBEsol": 1.94}, "axial_b_MHz": {"HSE06": 0.38, "DD-PBE0": 0.38, "r²SCAN": 0.55, "PBEsol": 0.66}, "principal_values_in_HSE06_MHz": [1.92, 0.91, 0.67], "axis_of_b_in_HSE06": "0.11 0.97 0.19", "quadrupole_coupling_eQVzz/h_MHz": {"HSE06": 7.11, "DD-PBE0": 7.15, "r²SCAN": 7.7, "PBEsol": 8.03}, "η_in_HSE06": 0.94}], "agreement_between_methods": {"about": "Each is against HSE06. The overlap is 1 − Σ|s − s′|/Σ(|s| + |s′|) over all atoms, and is 1 where their spins are the same. The counts and the mean are over the shells above that have a principal value of 5 MHz or more in HSE06, and the mean is of the changes' sizes, in the principal value whose axis lies nearest to that of HSE06's largest. DD-PBE0 has nearly HSE06's share of exact exchange in this host, so their agreement is little test.", "DD-PBE0": {"overlap_of_the_atoms'_spins": 1.0, "shells_with_the_same_sign_of_a": "7 of 7", "same_strongest_shell": true, "mean_change_in_the_largest_principal_value_percent": 2}, "r²SCAN": {"overlap_of_the_atoms'_spins": 0.92, "shells_with_the_same_sign_of_a": "6 of 7", "same_strongest_shell": true, "mean_change_in_the_largest_principal_value_percent": 27}, "PBEsol": {"overlap_of_the_atoms'_spins": 0.85, "shells_with_the_same_sign_of_a": "6 of 7", "same_strongest_shell": true, "mean_change_in_the_largest_principal_value_percent": 45}}, "host_crystal": {"space_group": "P2/m", "primitive_cell_Å": ["6.6346 0.0248 0.0275", "-1.6479 2.8543 0.0000", "1.6985 0.9806 8.6074"], "supercell_matrix": [[-2, -3, 1], [0, 3, -1], [-1, -3, -1]], "nearest_image_Å": 13.2}, "run_times": ["a rough start in PBEsol or PBEsol+U, an HSE06 relaxation, and the couplings in HSE06 and then in the three other methods, in VASP (168 atoms): 14,499 s on 32 vCPUs (Intel Xeon).", "a rough start in PBEsol or PBEsol+U and an HSE06 relaxation of the other state, in VASP (168 atoms): 30,678 s on 32 vCPUs (AMD EPYC)."]}